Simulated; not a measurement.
{"formula": "C5H11NO5S", "space_group": "P-1", "property": "orbital make-up of the electronic states", "method": {"name": "r²SCAN+rVV10, with Löwdin's projections of the states", "program": "our DFT code", "known_error": "In our tests on 61 crystals, our DFT code and VASP agreed within 0.05 eV on a centre and 1 point on a share nine times in ten, but another choice of orbitals often changes a share by 10 to 60% of itself, and typically moves a centre by 0.1 eV, or by 0.3 for an early metal's d and 0.7 for a metal's p."}, "notes": ["Our DFT code projects the states on free atoms' orbitals, made orthogonal by Löwdin's method, and our own script averages over energy, so counts and shares are approximate.", "A shell's centre is the mean energy of the middle 80% of its filled states, over all its element's atoms, and its marks are the means around their 10% and 90% points. Its count includes its share of the bonds, so a formally empty shell has one too.", "What a shell has below the lowest energy that is counted, as in the 2s bands of N, O and F, is left out, so its count can be short.", "Energies are from the valence-band top, and states are counted down to −12 eV. A shell may have gaps between its marks, so its centre is a mean and needn't be a level. Weight in a distant band can pull a mark far out, and the centre too.", "The shares of the highest filled and the lowest empty state are means over any states that are degenerate with them. Those within 0.3 eV can differ, since a flatter band nearby can outweigh that state.", "The rest of the states lies in shells that aren't named, such as most elements' outer s, or in no orbital, as between the atoms.", "The remaining notes are on the crystal's structure and ground state.", "In a crystal of molecules, the gap in r²SCAN+rVV10 was typically 35 to 45% narrower than by G₀W₀ in our tests."], "values": {"filled_shells": {"C 2p": {"electrons_per_atom": 2.7, "centre_eV": -5.18, "lower_mark_eV": -8.6, "upper_mark_eV": -1.9}, "H 1s": {"electrons_per_atom": 0.6, "centre_eV": -5.18, "lower_mark_eV": -9.9, "upper_mark_eV": -1.7}, "O 2p": {"electrons_per_atom": 4.6, "centre_eV": -3.79, "lower_mark_eV": -7.6, "upper_mark_eV": -1.0}, "N 2p": {"electrons_per_atom": 3.9, "centre_eV": -4.73, "lower_mark_eV": -9.9, "upper_mark_eV": -0.7}, "S 3p": {"electrons_per_atom": 1.3, "centre_eV": -7.13, "lower_mark_eV": -9.7, "upper_mark_eV": -3.9}}, "shares_within_0.3_eV_of_the_valence_band_top_percent": {"O 2p": 56, "C 2p": 19, "N 2p": 13, "H 1s": 10, "the rest": 3}, "shares_within_0.3_eV_of_the_conduction_band_bottom_percent": {"H 1s": 28, "C 2p": 23, "O 2p": 7, "S 3p": 4, "the rest": 38}, "shares_of_the_highest_filled_state_percent": {"O 2p": 56, "C 2p": 18, "N 2p": 14, "H 1s": 9, "the rest": 3}, "shares_of_the_lowest_empty_state_percent": {"H 1s": 30, "C 2p": 22, "O 2p": 7, "S 3p": 5, "the rest": 36}}, "structure": {"cell": {"a": 7.241, "b": 7.271, "c": 8.9, "alpha": 68.23, "beta": 90.68, "gamma": 64.94}, "sites": [["C", "2i", -0.0075, -0.0013, 0.2183], ["C", "2i", 0.1467, 0.0917, 0.2015], ["C", "2i", 0.3734, 0.9126, 0.259], ["C", "2i", 0.3998, 0.4042, 0.7856], ["C", "2i", 0.4791, 0.9833, 0.7588], ["H", "2i", 0.0199, 0.9034, 0.1433], ["H", "2i", 0.0899, 0.7071, 0.4034], ["H", "2i", 0.0962, 0.1483, 0.4185], ["H", "2i", 0.1644, 0.8619, 0.8281], ["H", "2i", 0.1198, 0.2029, 0.0715], ["H", "2i", 0.2642, 0.3731, 0.7927], ["H", "2i", 0.3191, 0.1097, 0.7028], ["H", "2i", 0.3997, 0.4864, 0.8659], ["H", "2i", 0.3993, 0.7989, 0.3889], ["H", "2i", 0.3883, 0.5133, 0.6579], ["H", "2i", 0.4914, 0.8847, 0.8891], ["O", "2i", 0.0086, 0.8619, 0.3861], ["O", "2i", 0.2276, 0.4315, 0.4084], ["O", "2i", 0.209, 0.5003, 0.1123], ["O", "2i", 0.4095, 0.7969, 0.1567], ["O", "2i", 0.4795, 0.1578, 0.3314], ["N", "2i", 0.103, 0.228, 0.2976], ["S", "2i", 0.247, 0.3509, 0.2814]], "relaxed_in": "r²SCAN+rVV10", "starting_structure": "a measured one from the Crystallography Open Database"}, "ground_state": {"method": "r²SCAN+rVV10", "program": "our DFT code", "energy_above_hull_meV_per_atom": 253, "magnetic_order": "none"}, "notes_on_the_results": {"notes": ["The remaining notes are on the crystal's structure and ground state.", "Another structure of this formula, in space group P2_12_12_1, made of separate C₅H₁₀ON and HSO₄ groups, lies 106 meV per atom below the crystal."]}, "run_times": {"this_property": ["Our DFT code, r²SCAN+rVV10 single point with density of states (46 atoms, 60 k-points, 630-point k-mesh for the density of states): 93 s on 16 vCPUs (AMD EPYC)."]}}